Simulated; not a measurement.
{"formula": "Sr4ZnFe3O12", "space_group": "Im-3m", "property": "magnetic ground state among collinear orders", "method": {"name": "r²SCAN+U (U = 2.5 eV on Fe)", "program": "dft", "known_error": "On oxides and halides with a U in our tests, it told rightly whether a magnet has a net moment or is an antiferromagnet in 158 of 184, missed measured ordered moments by 0.3 μB on average, and gave an order to 10 of 11 that really have none. Its competing phases and elements may have used any of our builds. Put on one zero, their energies agreed within 0.13 meV per atom in nine of ten, but about one magnetic run in fifty ended in another state."}, "notes": ["The moments are spins alone, and a site's is that within a sphere whose radius is about 0.4 of its atom's shortest bond.", "A label such as O1 counts that element's sites, in the structure's order.", "Moments that are too large can reverse the polarisation's sign, as they do in iron."], "caution": "Some of these results are doubtful; see the notes after them.", "values": {"magnetic_order": "ferromagnetic", "kind_of_order_is_decided_in_this_method": true, "net_moment_μB_per_formula_unit": 11.05, "magnetisation_T": 0.56, "site_moments_μB": {"Zn": -0.06, "Fe": 3.13, "O1": 0.04, "O2": 0.05}, "spin_polarisation_at_fermi_level_percent": -40, "list_of_orders": [{"order": "parallel spins", "energy_meV_per_magnetic_atom": 0}, {"order": "spins opposed in 1/6 of the Fe–Fe pairs at 3.86 Å and 1/3 at 5.45 Å", "energy_meV_per_magnetic_atom": 59}, {"order": "spins opposed in 1/3 of the Fe–Fe pairs at 3.86 Å and 2/3 at 5.45 Å", "energy_meV_per_magnetic_atom": 80}, {"order": "spins opposed in 1/3 of the Fe–Fe pairs at 3.86 Å and half at 5.45 Å", "energy_meV_per_magnetic_atom": 106}, {"order": "spins opposed in all of the Fe–Fe pairs at 3.86 Å and none at 5.45 Å", "energy_meV_per_magnetic_atom": 268}]}, "structure": {"cell": {"a": 7.712}, "sites": [["Sr", "8c", 0.25, 0.25, 0.25], ["Zn", "2a", 0, 0, 0], ["Fe", "6b", 0, 0.5, 0.5], ["O", "12d", 0.25, 0, 0.5], ["O", "12e", 0.2631, 0, 0]], "relaxed_in": "r²SCAN+U (U = 2.5 eV on Fe)", "starting_structure": "a calculated one from the Alexandria database"}, "ground_state": {"method": "r²SCAN+U", "program": "dft", "energy_above_hull_meV_per_atom": 31}, "notes_on_the_results": {"notes": ["By their coarse meshes of k-points, the list's energies can be several meV off.", "The polarisation is averaged over about 0.1 eV, and is negative since it favours the minority spin.", "The pairs that O bridges at over 140° are Fe–O–Fe at 3.86 Å (180°).", "This is the lowest state found from seven collinear starts. The list's distances and energies, per Fe, are from rougher runs with fewer k-points, on the structure relaxed from parallel spins. With the two compared states relaxed and with the full k-points, the best other state of short period (spins opposed in 1/3 of the pairs at 3.86 Å and 2/3 at 5.45 Å) lies 83 meV per Fe higher. An order that turns over less often, as with two layers up and two down, or unevenly, as with one spin in four, lies closer to parallel spins, at +59 meV per Fe in the rougher runs, but isn't counted as the best other state. The list leaves out further states, from +175 up.", "The electrons with a U may settle in several states, and this is the lowest that a search found in this cell.", "It isn't a half-metal: the minority spin has a gap of 1.50 eV, but the Fermi level lies 0.17 eV below it.", "The crystal comes out as a metal with its U, which suits insulators: a U favours moments, and an order of charges or orbitals that would open a gap can be missed."]}}